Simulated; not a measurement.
{"formula": "C10H8N2O4Zn", "space_group": "P-1", "property": "relaxed structure and formation energy", "method": {"name": "r²SCAN+rVV10", "program": "dft", "known_error": "On molecular and organic crystals with hydrogen in our tests, none with a Hubbard U, it put 14 formation energies 0.1 eV per atom below their measured enthalpies, and made volumes 5% too small, on average. Its competing phases and elements may have used any of our builds. Put on one zero, their energies agreed within 0.13 meV per atom in nine of ten, but about one magnetic run in fifty ended in another state."}, "notes": ["The hull is built from a list of measured and predicted phases of these elements, in the same method. Most of those were relaxed by a learned potential and then loosely by DFT, which in a few left the potential's cell as it was.", "The formation energy leaves out zero-point energy, which matters with so much hydrogen.", "An organic compound can lie far above the hull and still keep, since its bonds change only over high barriers.", "The groups are judged by their atoms' distances, and leave out bonds to metals.", "A label such as N1 counts that element's sites, in the structure's order.", "The formation energy is relative to N₂ molecules, H₂ molecules, hcp Zn, graphite and O₂ molecules.", "Our list of phases has no other structure of this formula, so none was compared.", "The gap in r²SCAN+rVV10 is typically 20 to 30% too narrow, by our tests."], "values": {"formation_energy_eV_per_atom": -0.257, "energy_above_hull_meV_per_atom": 327, "cohesive_energy_eV_per_atom": 5.0, "band_gap_eV": 3.04, "gap_is_direct": true, "least_direct_gap_eV": 3.04, "density_g_per_cm3": 1.98, "volume_Å3_per_atom": 9.6, "magnetic_order": "none", "covalent_groups_of_non_metals_per_formula_unit": {"C5H4NO2": 2}, "dimensions_of_bonding": 1, "is_polar": false, "nearest_neighbours_Å": {"H–C": 1.08, "C–O": 1.27, "N–O": 1.34, "Zn–O": 2.04}, "neighbours": {"N1 and N2": "1 O at 1.34 Å and 2 C at 1.35 to 1.39 Å", "H1, H2, H3, H4, H5, H6, H7 and H8": "1 C at 1.08 Å", "Zn": "6 O at 2.04 to 2.14 Å", "C1, C3, C4, C6, C9 and C10": "1 H at 1.08 Å and 2 C at 1.37 to 1.41 Å (C–C–C 119 to 121°)", "C2 and C7": "1 O at 1.27 Å, 1 N at 1.39 Å and 1 C at 1.41 Å", "C5 and C8": "1 H at 1.08 Å, 1 N at 1.35 Å and 1 C at 1.37 Å (N–C–C 120°)", "O1 and O4": "1 N at 1.34 Å and 2 Zn at 2.08 to 2.14 Å", "O2 and O3": "1 C at 1.27 Å and 1 Zn at 2.04 to 2.06 Å (C–O–Zn 115°)"}, "shortest_distances_of_other_pairs_Å": {"Zn–Zn": 3.44}, "lowest_mixture_of_other_formulas": [{"formula": "C", "share_of_atoms": 0.36}, {"formula": "(NH4)2CO3·H2O", "space_group": "Pnma", "share_of_atoms": 0.34, "formation_energy_eV_per_atom": -0.855, "structure_is_from": "OQMD"}, {"formula": "NH4CH2O2N", "space_group": "Ibam", "share_of_atoms": 0.22, "formation_energy_eV_per_atom": -0.731, "structure_is_from": "the Materials Project"}, {"formula": "ZnO", "space_group": "P6_3mc", "share_of_atoms": 0.08, "formation_energy_eV_per_atom": -1.665, "structure_is_from": "the Materials Project"}], "energy_above_that_mixture_meV_per_atom": 327}, "structure": {"cell": {"a": 6.223, "b": 8.763, "c": 9.093, "alpha": 84.22, "beta": 78.48, "gamma": 82.01}, "sites": [["N", "2i", 0.0161, 0.4024, 0.269], ["N", "2i", 0.4757, 0.7549, 0.1152], ["H", "2i", 0.0217, 0.1881, 0.6536], ["H", "2i", 0.1012, 0.0688, 0.1347], ["H", "2i", 0.2178, 0.2799, 0.8262], ["H", "2i", 0.2884, 0.8232, 0.4765], ["H", "2i", 0.2658, 0.0139, 0.7284], ["H", "2i", 0.3333, 0.3398, 0.5286], ["H", "2i", 0.3136, 0.476, 0.2744], ["H", "2i", 0.3913, 0.16, 0.2502], ["Zn", "2i", 0.2459, 0.5782, 0.9602], ["C", "2i", 0.0206, 0.2492, 0.5442], ["C", "2i", 0.1635, 0.6773, 0.6684], ["C", "2i", 0.1537, 0.7572, 0.5268], ["C", "2i", 0.1931, 0.334, 0.4766], ["C", "2i", 0.1863, 0.4102, 0.3378], ["C", "2i", 0.2503, 0.9948, 0.1521], ["C", "2i", 0.2781, 0.8457, 0.1001], ["C", "2i", 0.3657, 0.1982, 0.8244], ["C", "2i", 0.3951, 0.0534, 0.773], ["C", "2i", 0.4107, 0.0442, 0.2139], ["O", "2i", 0.0098, 0.4771, 0.1336], ["O", "2i", 0.1403, 0.7897, 0.0422], ["O", "2i", 0.3172, 0.6721, 0.7419], ["O", "2i", 0.4934, 0.3849, 0.9394]], "relaxed_in": "r²SCAN+rVV10", "before_relaxation": {"source": "a measured one from the Crystallography Open Database", "space_group": "P-1", "cell": {"a": 6.343, "b": 8.856, "c": 9.599, "alpha": 81.49, "beta": 79.87, "gamma": 81.3}, "sites": [["N", "2i", 0.0186, 0.3962, 0.2626], ["N", "2i", 0.4788, 0.7471, 0.1142], ["H", "2i", 0.0078, 0.1988, 0.634], ["H", "2i", 0.1163, 0.0536, 0.1368], ["H", "2i", 0.2327, 0.2689, 0.8167], ["H", "2i", 0.2775, 0.8096, 0.4899], ["H", "2i", 0.2928, 0.0254, 0.7361], ["H", "2i", 0.2985, 0.3394, 0.524], ["H", "2i", 0.3066, 0.4577, 0.2896], ["H", "2i", 0.3782, 0.1369, 0.2394], ["Zn", "2i", 0.2434, 0.5811, 0.9624], ["C", "2i", 0.0093, 0.2501, 0.5397], ["C", "2i", 0.1561, 0.6808, 0.675], ["C", "2i", 0.16, 0.7555, 0.5343], ["C", "2i", 0.1852, 0.3332, 0.4731], ["C", "2i", 0.1892, 0.404, 0.3352], ["C", "2i", 0.2476, 0.9885, 0.1468], ["C", "2i", 0.2826, 0.8406, 0.0991], ["C", "2i", 0.3645, 0.2039, 0.8257], ["C", "2i", 0.3999, 0.0588, 0.778], ["C", "2i", 0.4031, 0.0382, 0.2075], ["O", "2i", 0.0211, 0.462, 0.1261], ["O", "2i", 0.1361, 0.7892, 0.043], ["O", "2i", 0.311, 0.6811, 0.7497], ["O", "2i", 0.4935, 0.3879, 0.9386]]}}, "measured": ["Measured at 90 K: a = 6.343 Å, b = 8.856 Å, c = 9.599 Å, α = 81.49°, β = 79.87° and γ = 81.30° (Ma et al., Crystal Growth & Design, 2010; COD 4510985). The relaxed volume is 7.8% smaller. In the measured cell, the relaxed fractional coordinates put every atom but H within 0.17 Å of its measured place, and every H within 0.28 Å. A measured place of H is often rough, above all where it was found with X-rays, which hardly see H and put it too near the atom that it is bonded to."], "notes_on_the_results": {"notes": ["DFT reaches this structure both by itself and after a learned potential has taken the relaxation's first steps. No distortion of lower symmetry was looked for, except any that an order of spins or orbitals brings, so the crystal may be unstable against one.", "Its volume ends 8% smaller than in the measured structure from which it began. The calculation leaves out thermal and zero-point expansion.", "Through its 6 O, Zn shares edges with 2 Zn. That count leaves out N and C.", "The strongest bonds, judged by their lengths, form chains, and the shortest contact between those is H–H at 2.16 Å. Between atoms other than H it is C–C at 3.25 Å.", "No moments survive from a start with parallel spins.", "The band gap is direct, at Γ."]}, "run_times": {"relaxation_and_ground_state": ["The learned potential PET-MAD, first guess at the structure, which DFT may not use (50 atoms): 30 s on 4 vCPUs (Intel Xeon).", "r²SCAN+rVV10 single point, 2 runs (50 atoms, 18 k-points, spin-polarised): 12 to 14 s each on 16 vCPUs (AMD EPYC).", "r²SCAN+rVV10 relaxation, 4 runs (50 atoms): from 12 s (12 k-points, 8 steps) to 30 s (90 k-points, 2 steps) on 16 vCPUs (AMD EPYC), summing to 94 s.", "r²SCAN+rVV10 single point with band energies, 2 runs (50 atoms, 24 k-points): 9 s (bands at 8 k-points) and 21 s (bands at 84 k-points) on 16 vCPUs (AMD EPYC).", "Together these used 42 vCPU-minutes."]}}